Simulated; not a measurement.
{"formula": "Ba2ZnSb2", "space_group": "Ibam", "property": "point defect", "of": {"defect": "O on Sb's site"}, "method": {"name": "HSE06 supercell at one k-point, with the atoms held where r²SCAN+rVV10 left them after a search in PBEsol, and corrected for its size", "program": "VASP 6.6.1, with our DFT code for the band gap and the permittivities, and pydefect 0.10.1 for the correction", "known_error": "Twenty donors' levels were 0.13 eV from measured ones on average, but the eight deeper than 0.1 eV were 0.3 off and the worst 1.2."}, "notes": ["Charges from +1 to −1 were calculated, in a supercell of 50 atoms whose images lie 13.1 Å apart. There, at one mean-value k-point, away from Γ, VASP relaxed eleven defect structures with PBEsol, and then, with r²SCAN+rVV10, the best at each charge that the defect held. A relaxation stops, often at its first step in the second functional, once it is predicted to gain under 4 meV more in the first or 8 meV in the second, and that gain is counted. One that runs out of steps may have up to 50 meV left. The size correction (after Kumagai and Oba) uses a static permittivity of 16 to 23 by axis.", "Only the nearest neighbours are listed, so longer bonds may be left out.", "The remaining notes are on the crystal's structure and ground state.", "Without spin–orbit coupling, a narrow gap in r²SCAN+rVV10 of a compound of Sb, Te, Hg or Tl can be too wide as well as too narrow.", "With spin–orbit coupling a gap in r²SCAN+rVV10 is usually too narrow, so it needn't be nearer the real one than the gap without."], "values": {"host_band_gap_eV": 0.8, "stable_charges": [1, -1], "further_charges_may_be_stable": true, "transition_levels": [{"charges": "+1/-1", "above_valence_band_eV": 0.59, "below_conduction_band_eV": 0.21}]}, "structure": {"cell": {"a": 7.197, "b": 14.161, "c": 6.966}, "sites": [["Ba", "8j", 0.2038, 0.3632, 0], ["Zn", "4a", 0, 0, 0.25], ["Sb", "8j", 0.2054, 0.1104, 0]], "relaxed_in": "r²SCAN+rVV10", "starting_structure": "a measured one from the Crystallography Open Database"}, "ground_state": {"method": "r²SCAN+rVV10", "program": "our DFT code", "energy_above_hull_meV_per_atom": 0, "magnetic_order": "none"}, "notes_on_the_results": {"notes": ["VASP then ran HSE06 on three of the defect's structures and on the perfect cell, with the atoms held. Those are the states that were stable in r²SCAN or might become so, and the hybrid hasn't tested any other charge. The valence-band top is the perfect cell's highest level, moved by r²SCAN's step from its k-point to the true top, and the gap of 0.8 eV is HSE06's by our DFT code. These values leave out spin–orbit coupling, which narrows the ground state's gap by 0.20 eV.", "As the Fermi level rises through the gap, the defect's charge goes from +1 to −1. (+1/−1) lies 0.59 eV above the valence-band top and 0.21 eV below the conduction-band bottom. It takes more than one electron at once, but there the charge 0 lies 0.03 eV higher, so near that a negative U isn't shown.", "Counting from the valence-band top, the study from r²SCAN+rVV10's energies, in the same gap, has (+1/−1) at 0.50 eV.", "At a charge of +1, it has 3 Ba at 2.48 Å, where Sb had 2 Zn at 2.77 Å and 6 Ba at 3.56 to 3.63 Å (of which 3 Ba are now 4.29 to 4.87 Å away and 2 Zn are now 4.07 to 4.66 Å away), and lies 1.6 Å off the site. At a charge of −1, it has 3 Ba at 2.43 to 2.45 Å, where Sb had 2 Zn at 2.77 Å and 6 Ba at 3.56 to 3.63 Å (of which 3 Ba are now 4.27 to 5.14 Å away and 2 Zn are now 3.96 to 4.29 Å away), and lies 1.8 Å off the site."]}, "run_times": {"this_property": ["Our DFT code, r²SCAN single point, 2 runs (10 atoms): 12 s (32 k-points) and 15 s (128 k-points) on 4 vCPUs (AMD EPYC).", "Our DFT code, r²SCAN single point with band energies (10 atoms, 72 k-points, bands at 80 k-points): 10 s on 16 vCPUs (AMD EPYC).", "Our DFT code, r²SCAN single point with band energies, 2 runs (10 atoms): 9 s (48 k-points, bands at 4 k-points) and 18 s (72 k-points, bands at 22 k-points) on 4 vCPUs.", "Our DFT code, HSE06 single point with band energies (10 atoms, 48 k-points, bands at 2 k-points): 3.6 min on 16 vCPUs (AMD EPYC).", "Our DFT code, r²SCAN DFPT Γ-point phonons, permittivity and Born charges with their ground state (10 atoms, 128 k-points, further k-points of its own for the field's response): 8.3 min on 4 vCPUs (Intel Xeon 6975P-C).", "pydefect, finite-size charge corrections, 11 runs: 2 to 3 s each on 4 vCPUs, summing to 30 s.", "Its runs, timed or not, include those on the perfect crystal, and the semilocal search for the defect's structures."]}}